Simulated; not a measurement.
{"title": "Ni dissolved in Cu", "series": ["Guests in Cu, on the host's site", "Ni in elemental metals, on the host's site"], "method": "Plane-wave PAW DFT in our DFT code, in a neutral periodic cell of the ideal crystal, of fixed size, at 0 K, with no zero-point energy or spin–orbit coupling. The learned potential PET-MAD-S 1.6 proposed starting structures, and gives none of the values. r²SCAN relaxed them with quicker settings: a 2×2×2 k-mesh, a smearing of 0.2 eV, coarser grids, larger cores for a host's late metals, and plane waves that fade out around 390 eV. r²SCAN's energies are single points at those structures, on a 6×6×6 mesh (interpolated from a coarser one) with that cutoff at 510 eV and a search for lower electronic and magnetic states, and are extrapolated from a smearing of 0.1 eV to none. PBEsol, RPBE and optB86b-vdW gave single points on the coarse mesh, with spin only where r²SCAN has moments and with those structures stretched to each one's own lattice, and take r²SCAN's correction for the mesh.", "definitions": "A solution energy is that of putting one guest atom in the crystal, and is positive where that costs energy. The guest comes from face-centred cubic Ni, whose atoms' moments, in μB, are 0.7 in r²SCAN, 0.6 in PBEsol, 0.7 in RPBE and 0.6 in optB86b-vdW. A removed host atom joins the host. A relaxation volume is by how much the defect would swell a free crystal, from the cell's pressure. The strain energy is roughly what that swelling would take off the solution energy, and hasn't been taken off. A route's highest saddle includes the making of any vacancy, and so is its activation energy in equilibrium, along its easiest direction. Routes and sites that aren't listed aren't compared, and may be lower.", "known_errors": "These solution energies haven't been checked against measurements. In metals, solutes' activation energies by vacancies were on average 6% off the measured ones, and their differences 74%. That misses our mark for the differences. In tests, a final mesh 1.6 times as dense moved 9 solution energies by 0.03 eV on average (0.9% of their size, and 0.06 eV at most). Cells of twice the size moved 15 solution energies by 0.05 eV on average (1.4% of their size, and 0.19 eV at most). VASP in our DFT code's place moved 9 solution energies by 0.01 eV on average (0.3% of their size, and 0.03 eV at most).", "host": {"name": "Cu", "structure": "face-centred cubic", "space_group": "Fm-3m (225)", "r²SCAN lattice constants, Å": [3.576, 3.576, 3.576], "r²SCAN bulk modulus, GPa": 162, "supercell": "108 sites, at least 10.73 Å from their images"}, "sites": {"on the Cu site": {"solution energy, eV": {"r²SCAN": 0.06, "PBEsol": -0.03, "RPBE": 0.0, "optB86b-vdW": -0.02}, "agreement": "r²SCAN, PBEsol, RPBE and optB86b-vdW put it from -0.03 to 0.06 eV, a spread of 150% of r²SCAN's value, and differ on its sign.", "in r²SCAN": {"guest's nearest atoms' distances, Å": {"Cu": [2.52, 2.52, 2.52, 2.52, 2.52, 2.52, 2.52, 2.52, 2.52, 2.52, 2.52, 2.52]}, "guest's Bader charge, e": -0.07, "guest's Bader volume, Å³": 11.5, "guest's moment, μB": 0.0, "relaxation volume, Å³": -1.3, "those distances in the perfect crystal, Å": {"Cu": [2.53, 2.53, 2.53, 2.53, 2.53, 2.53, 2.53, 2.53, 2.53, 2.53, 2.53, 2.53]}, "guest's distance from the site, Å": 0.0, "largest move of a host atom, Å": 0.01, "strain energy of the fixed cell, eV": 0.0, "atoms around the guest (x y z from it, Å)": "Cu 1.78 -1.78 0.00; Cu -1.78 0.00 -1.78; Cu 1.78 0.00 -1.78; Cu -1.78 -1.78 0.00; Cu 0.00 -1.78 -1.78; Cu -1.78 1.78 0.00; Cu 0.00 1.78 -1.78; Cu 1.78 1.78 0.00; Cu 1.78 0.00 1.78; Cu -1.78 0.00 1.78; Cu 0.00 -1.78 1.78; Cu 0.00 1.78 1.78"}}}, "compared": {"each route's highest saddle over the guest on its lowest site, eV": {"by vacancies": {"r²SCAN": 2.31, "PBEsol": 2.43, "RPBE": 1.95, "optB86b-vdW": 2.2}}}, "run_times": ["r²SCAN relaxation of the perfect supercell, in our DFT code (108 atoms): 44 s on 16 vCPUs (AMD EPYC).", "r²SCAN single points at the full cutoff, on the fine mesh with a search for lower electronic states, and on the coarse mesh, in our DFT code (108 atoms): 1,217 s on 16 vCPUs (AMD EPYC).", "single points in PBEsol, RPBE, optB86b-vdW, in our DFT code, 2 runs (108 atoms): 112 to 300 s each on 8 vCPUs (AMD EPYC).", "relaxations of a reference crystal or molecule in each functional, in our DFT code, 4 runs (1 atoms): 6 to 18 s each on 8 vCPUs (AMD EPYC).", "a search for single sites' forms with the learned potential PET-MAD-S 1.6, which only proposes structures (108 atoms): 76 s on 4 vCPUs (AMD EPYC).", "r²SCAN relaxations of one site, in our DFT code (108 atoms): 174 s on 8 vCPUs (AMD EPYC).", "r²SCAN single points at the full cutoff, on the fine mesh with a search for lower electronic states, and on the coarse mesh, in our DFT code (108 atoms): 1,050 s on 32 vCPUs (Intel Xeon)."]}